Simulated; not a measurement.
{"formula": "AgPbOBr", "space_group": "P4/nmm", "property": "refractive index and optical absorption", "method": {"name": "r²SCAN+rVV10 by independent particles, moved to HSE06's gap, without excitons, local fields, phonons or spin–orbit coupling", "program": "dft", "known_error": "In our tests on 54 crystals with direct gaps over 1.2 eV, it missed the refractive index measured below the gap by 3% on average, while Abbe numbers were about a quarter too high, and absorption near the edge was often only half the measured."}, "notes": ["Local fields would lower the index and the absorption most for light polarised perpendicular to its layers. In our tests on four layered semiconductors, that index less the one within the layers was 0.2 to 0.6 too high, so a large birefringence may be half the real one, and a small one many times too small or of the wrong sign. If p, d or f levels of Pb form a band edge, spin–orbit coupling mixes them, which can brighten a weak or forbidden transition, though not one that parity forbids, and can shrink the spread between polarisations.", "The onsets share the error of HSE06's gap. In our tests on 80 compounds of Cu or Ag, HSE06 missed the measured gap by 0.35 eV on average, and was usually too narrow.", "In our tests on five halides of Tl or Pb, HSE06's gap with the coupling was 0.4 to 1.0 eV narrower than the measured one.", "The remaining notes are on the crystal's structure and ground state.", "r²SCAN+rVV10 puts Cu's and Ag's filled d levels too high, so such a compound's gap is typically 0.8 to 1.5 eV too narrow, and can close."], "caution": "Some of these results are doubtful; see the notes after them.", "structure": {"origin_choice": 2, "cell": {"a": 3.914, "c": 13.8}, "sites": [["Ag", "2c", 0.25, 0.25, 0.4228], ["Pb", "2c", 0.25, 0.25, 0.9118], ["O", "2a", 0.75, 0.25, 0], ["Br", "2c", 0.25, 0.25, 0.6247]], "relaxed_in": "r²SCAN+rVV10", "starting_structure": "a calculated one from the Materials Project"}, "values": {"refractive_index_at_long_wavelengths": 2.16, "electronic_permittivity": 4.66, "refractive_index_at_589_nm": 2.16, "refractive_index_at_589_nm_by_polarisation": {"across c": 2.24, "along c": 2.0}, "birefringence_at_long_wavelengths": 0.03, "birefringence_at_589_nm": 0.234, "abbe_number": null, "onset_of_direct_absorption_at_1_per_μm_eV": 1.22, "onset_above_band_gap_eV": 0.03, "onset_of_direct_absorption_at_10_per_μm_eV": 4.13, "direct_absorption_at_589_nm_per_μm": 2.6, "efficiency_of_an_ideal_solar_cell_0.5_μm_thick_by_direct_absorption_percent": 29.6}, "ground_state": {"method": "r²SCAN+rVV10", "program": "dft", "energy_above_hull_meV_per_atom": 86, "magnetic_order": "none"}, "notes_on_the_results": {"notes": ["Every transition is moved up by 0.51 eV, which makes the least direct gap 1.19 eV, as in HSE06. That is also its band gap.", "The transition across r²SCAN+rVV10's least direct gap, at Γ, is weak: its Kane energy 2|p|²/m is 0.84 eV, as a mean over polarisations (0.00 across c and 2.5 along c). The first transition at that point whose mean Kane energy is 1 eV or more lies 2.16 eV higher.", "Some polarisation reaches 1 per μm at 1.19 eV, and at 1.78 eV all of them do, a spread of 0.59 eV. By axis, it is first reached at 1.78 eV across c and 1.19 eV along c.", "Up to 8 eV, the mean ε₂, smoothed, has peaks of 0.71 at 1.6 eV, 4.5 at 4.6 eV, 4.9 at 5.3 eV and 4.8 at 6.4 eV.", "Light of 589 nm lies above the direct gap, so the index there is the real part of a complex one, which we haven't tested and which can change fast with the wavelength. The mean index rises by 0.0333 from 656 to 486 nm, for an Abbe number of 34.7, which doesn't count, since the crystal absorbs at or near those wavelengths.", "Sunlight (AM1.5G) offers 40.5 mA/cm² above the band gap of 1.19 eV, of which a film 500 nm thick on a mirror, with no reflection at its front, absorbs 36.0. With only the radiative loss of a perfect absorber with that gap, a film's efficiency would be 29.6%.", "Spin–orbit coupling, which is left out, widens the least direct gap by 0.09 eV, and may move the onsets by as much."]}, "run_times": {"this_property": ["HSE06 single point with band energies (8 atoms, 98 k-points, bands at 2 k-points): 24 s on 16 vCPUs (AMD EPYC).", "r²SCAN+rVV10 single point with independent-particle optics, 2 runs (8 atoms, 243 k-points): 13 s (1 k-point for the optics, 13 empty bands) and 89 s (39 empty bands) on 4 vCPUs (AMD EPYC).", "Together these used 13 vCPU-minutes."]}}